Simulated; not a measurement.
{"formula": "MnNiIr2", "space_group": "I-4m2", "property": "plasma frequency and Fermi velocity", "method": {"name": "r²SCAN", "program": "The DFT code and BoltzTraP2 26.3.1", "known_error": "In our tests on 28 metals, its plasma frequencies missed the measured ones by 13% in the median and were mostly too high, most of all in the magnets Fe and FeSn, at 1.7 and 2.6 times the measured."}, "notes": ["BoltzTraP2 interpolated the bands from 1183 irreducible k-points. The sums over the Fermi surface are at 300 K, without spin–orbit coupling. The plasma frequency is Drude's, unscreened. All electrons are taken to have one mean free path λ, which isn't calculated. Correlations that make electrons heavier are left out.", "These are the figures of the magnetic order that is given, and can change much with that order.", "The remaining notes are on the crystal's structure and ground state.", "r²SCAN can give a metal moments that are too large, or that the real one lacks, and can choose the wrong order."], "structure": {"cell": {"a": 3.697, "c": 7.645}, "sites": [["Mn", "2a", 0, 0, 0], ["Ni", "2c", 0, 0.5, 0.25], ["Ir", "2b", 0, 0, 0.5], ["Ir", "2d", 0, 0.5, 0.75]], "relaxed_in": "r²SCAN", "starting_structure": "a calculated one from the Alexandria database"}, "values": {"plasma_frequency_eV": 3.59, "rms_fermi_velocity_1e5_m_per_s": 2.35, "resistivity_times_mean_free_path_1e-16_ohm_m2": 11.4, "lowest_plasma_frequency_eV": 2.88, "highest_plasma_frequency_eV": 3.9, "resistivity_times_mean_free_path_along_best_axis_1e-16_ohm_m2": 10.1, "resistivity_times_mean_free_path_along_worst_axis_1e-16_ohm_m2": 15.7}, "ground_state": {"method": "r²SCAN", "program": "dft", "energy_above_hull_meV_per_atom": 59, "magnetic_order": "antiferromagnetic"}, "notes_on_the_results": {"notes": ["The plasma frequency is 3.90 eV in the ab plane and 2.88 along c, with a root mean square of 3.59. On their own k-mesh, these sums have 1.16 states per eV and atom at the Fermi level.", "The resistivity times λ is 10.1 × 10⁻¹⁶ Ω m² in the ab plane and 15.7 along c, with a harmonic mean of 11.4."]}, "run_times": {"this_property": ["r²SCAN single point with band energies, 8 runs (8 atoms, 968 k-points, spin-polarised): from 20 s (bands at 75 k-points) to 1.7 min (bands at 455 k-points) on 16 vCPUs (Intel Xeon), summing to 8.8 min.", "BoltzTraP2, band interpolation and Boltzmann transport, 4 runs (8 atoms, 18 bands): from 6 s (75 irreducible k-points) to 19 s (1,183 irreducible k-points) on 4 vCPUs (Intel Xeon), summing to 45 s.", "Together these used 2.4 vCPU-hours."]}}